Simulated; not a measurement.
{"subject": "Segregation of Zr to the coincidence interface of Ir(111) with Ta-terminated WC-type TaN(0001)", "series": ["Guests at the coincidence interface of Ir(111) with Ta-terminated WC-type TaN(0001), in which the guest changes", "Zr at the interfaces of Ir (fcc), in which the other material or the faces that meet changes"], "method": "Plane-wave PAW r²SCAN, at a cutoff of 570 eV, with no spin–orbit coupling, zero-point energy or entropy. The periodic cell has 187 sites and one guest for every 1.02 nm² of the interface, 10.9 Å from its images. Its size is fixed, and its second interface, whose atoms are held, is 13.4 Å away across the Ir. The learned potential PET-MAD proposed forms at the interface from 27 starts. r²SCAN relaxed 7 of those forms, mostly the likeliest to be lowest. The perfect crystal, in a cell of 108 sites, was searched likewise. The starts had the guest both on sites and in holes, and an atom that it replaces goes to the perfect crystal. A guest beside a vacancy wasn't tried, and a large one may lie lower there. Nor was it tried on the sites of the TaN or inside that, where it may lie lower. Relaxations ran to 0.015 eV/Å, looser than the program's default, on 4 k-points with a Gaussian smearing of 0.25 eV. Each energy is a single point on 25 k-points, at a smearing of 0.15 eV, with a search for lower electronic states, extrapolated to no smearing. In those the program solves a few k-points and interpolates to the rest, which isn't its default, and the search's trials take a coarser mesh. The other cells' meshes are about as dense. The other methods are such single points on r²SCAN's lowest structures, scaled to their own volume of Ir: PBEsol (480 eV, lengths × 0.9959) and RPBE (480 eV, lengths × 1.011). Neighbours are an element's atoms up to 1.25 times as far as its nearest. A segregation energy is a form's energy less that of the guest's lowest form in the perfect crystal, so a negative one means that the interface binds it. Whether the guest would dissolve or precipitate isn't tested.", "known_errors": "In our tests on 6 cases at interfaces, twice the area moved the lowest segregation energy by 0.04 eV on average (8% of the mean size, and at most 0.11 eV), and the change in the work of separation by 0.07 eV on average (8% of the mean size, and at most 0.18 eV). Harder searches on other potentials found a form over 0.05 eV lower, in the bulk or at the interface, in none of 20 random cases, and on the faces in 4 of 20. None of those tests had a compound wire or SiO2. ", "lab_check": "Too few measurements could be compared to pass or fail our segregation energies at interfaces. Against the only one, a loosely measured enthalpy at Al's interface with Al₂O₃, r²SCAN bound the guest too weakly, by 57% of the measured size.", "clean_interface": {"method": "r²SCAN", "surface_cells_of_wire_and_partner": [16, 13], "angle_between_their_shortest_lattice_vectors_deg": 13.9, "wire_strain_percent": 0, "partner_principal_strains_percent": [2.7, 2.7], "wire_thickness_A": 13.4, "partner_thickness_A": 10.9, "wire_atoms_in_a_full_layer": 16, "wire_atoms_added_at_the_interface": 0, "wires_outer_layers": [{"atoms": 16, "spacing_from_the_partners_first_layer_A": 2.27}], "pairs_across_the_interface": {"Ir-N": {"shortest_A": 3.61}, "Ir-Ta": {"shortest_A": 2.5, "within_3.73_A": {"pairs_per_nm2": 52.7, "mean_A": 3.01}}}, "work_of_separation_J_m2": 6.1, "work_of_parting_one_layer_within_the_wire_J_m2": 3.76, "found_by": "learned potentials' searches over translations and the number of the wire's atoms, with the lowest forms relaxed in r²SCAN. The orientation and termination were chosen, and the interface was kept sharp."}, "in_the_perfect_crystal": [{"form": "in place of Ir", "r²SCAN": {"site_without_the_guest": {"neighbours": "12 Ir at a mean 2.72 Å", "Voronoi_volume_A3": 14.2}, "guest_to_neighbours_A": {"Ir": [2.75, 2.75, 2.75, 2.75, 2.75, 2.75, 2.75, 2.75, 2.75, 2.75, 2.75, 2.75]}, "guest_Voronoi_volume_A3": 14.7, "largest_move_of_the_host_A": 0.04, "guest_Bader_charge_e": 1.81, "guest_Hirshfeld_moment_muB": 0.0}, "PBEsol": {"guest_Hirshfeld_moment_muB": 0.0}, "RPBE": {"guest_Hirshfeld_moment_muB": 0.0}}], "at_the_interface": [{"form": "in place of Ir, 3.4 Å from the plane", "such_places_per_nm2": 0.98, "r²SCAN": {"site_without_the_guest": {"neighbours": "12 Ir at a mean 2.73 Å", "Voronoi_volume_A3": 14.3}, "guest_to_neighbours_A": {"Ir": [2.73, 2.73, 2.73, 2.75, 2.75, 2.75, 2.78, 2.78, 2.78, 2.8, 2.8, 2.8]}, "guest_Voronoi_volume_A3": 15.0, "largest_move_of_the_host_A": 0.09, "guest_Bader_charge_e": 1.8, "guest_Hirshfeld_moment_muB": 0.0, "segregation_energy_eV": 0.0}, "PBEsol": {"guest_Hirshfeld_moment_muB": 0.0}, "RPBE": {"guest_Hirshfeld_moment_muB": 0.0}}, {"form": "in place of Ir, 3.4 Å from the plane", "such_places_per_nm2": 2.93, "r²SCAN": {"site_without_the_guest": {"neighbours": "12 Ir at a mean 2.74 Å", "Voronoi_volume_A3": 14.6}, "guest_to_neighbours_A": {"Ir": [2.73, 2.74, 2.75, 2.76, 2.76, 2.77, 2.79, 2.81, 2.81, 2.82, 2.83, 2.84]}, "guest_Voronoi_volume_A3": 15.3, "largest_move_of_the_host_A": 0.12, "guest_Bader_charge_e": 1.81, "guest_Hirshfeld_moment_muB": 0.0, "segregation_energy_eV": 0.02}}, {"form": "in place of Ir, 3.4 Å from the plane", "such_places_per_nm2": 2.93, "r²SCAN": {"site_without_the_guest": {"neighbours": "12 Ir at a mean 2.73 Å", "Voronoi_volume_A3": 14.4}, "guest_to_neighbours_A": {"Ir": [2.71, 2.72, 2.74, 2.75, 2.76, 2.76, 2.76, 2.78, 2.8, 2.82, 2.82, 2.86]}, "guest_Voronoi_volume_A3": 15.1, "largest_move_of_the_host_A": 0.09, "guest_Bader_charge_e": 1.8, "guest_Hirshfeld_moment_muB": 0.0, "segregation_energy_eV": 0.02}}, {"form": "in place of Ir, 3.4 Å from the plane", "such_places_per_nm2": 2.93, "r²SCAN": {"site_without_the_guest": {"neighbours": "12 Ir at a mean 2.73 Å", "Voronoi_volume_A3": 14.4}, "guest_to_neighbours_A": {"Ir": [2.73, 2.74, 2.74, 2.75, 2.75, 2.76, 2.77, 2.78, 2.79, 2.8, 2.81, 2.83]}, "guest_Voronoi_volume_A3": 15.0, "largest_move_of_the_host_A": 0.13, "guest_Bader_charge_e": 1.8, "guest_Hirshfeld_moment_muB": 0.0, "segregation_energy_eV": 0.1}}, {"form": "in place of Ir, 3.4 Å from the plane", "such_places_per_nm2": 2.93, "r²SCAN": {"site_without_the_guest": {"neighbours": "12 Ir at a mean 2.72 Å", "Voronoi_volume_A3": 14.3}, "guest_to_neighbours_A": {"Ir": [2.71, 2.73, 2.74, 2.74, 2.74, 2.76, 2.78, 2.78, 2.79, 2.8, 2.83, 2.88]}, "guest_Voronoi_volume_A3": 15.0, "largest_move_of_the_host_A": 0.15, "guest_Bader_charge_e": 1.8, "guest_Hirshfeld_moment_muB": 0.0, "segregation_energy_eV": 0.11}}, {"form": "in place of Ir, 3.5 Å from the plane (the tightest site)", "such_places_per_nm2": 2.93, "r²SCAN": {"site_without_the_guest": {"neighbours": "12 Ir at a mean 2.71 Å", "Voronoi_volume_A3": 14.1}, "guest_to_neighbours_A": {"Ir": [2.67, 2.71, 2.73, 2.74, 2.75, 2.77, 2.77, 2.77, 2.78, 2.78, 2.79, 2.79]}, "guest_Voronoi_volume_A3": 14.7, "largest_move_of_the_host_A": 0.14, "guest_Bader_charge_e": 1.78, "guest_Hirshfeld_moment_muB": 0.0, "segregation_energy_eV": 0.33}}, {"form": "in place of Ir, 1.2 Å from the plane (the roomiest site)", "such_places_per_nm2": 2.93, "r²SCAN": {"site_without_the_guest": {"neighbours": "2 Ta at a mean 2.80 Å and 9 Ir at a mean 2.74 Å", "Voronoi_volume_A3": 15.0}, "guest_to_neighbours_A": {"Ir": [2.63, 2.67, 2.71, 2.72, 2.74, 2.75, 2.77, 2.81, 2.9], "Ta": [2.74, 3.23, 3.24]}, "guest_Voronoi_volume_A3": 15.6, "largest_move_of_the_host_A": 0.11, "guest_Bader_charge_e": 1.62, "guest_Hirshfeld_moment_muB": 0.0, "segregation_energy_eV": 1.47}}], "lowest_form": {"segregation_energy_eV": {"r²SCAN": 0.0, "PBEsol": -0.02, "RPBE": 0.0}, "agreement": "In r²SCAN, PBEsol and RPBE the value is within 0.05 eV of zero."}, "cohesion": {"method": "The cell is parted between its two materials by 13 Å of vacuum, with a dipole correction, and relaxed. The change in the work of separation is the guest's energy on the faces less that in its lowest form at the interface (Rice and Wang's measure), so a positive one strengthens it and a negative one embrittles it. This is ideal brittle parting, with no plasticity, and it matters only as far as the guest gathers there. r²SCAN relaxed 3 of the potential's forms on the faces. The two materials stay joined at the cell's second interface.", "lab_check": "This sort missed its lab check, of the sign of a guest's effect on adhesion. With the guest in the lowest form that counted on either face, r²SCAN (in some cases r²SCAN+rVV10) had the right sign in 12 of 13 cases where it lowers a measured adhesion, and in 6 of 11 where it raises one (3 of 11 before we found values on oxides' faces unsound, and stopped counting them). With the guest kept on the wire's face those were 9 of 13 and 9 of 11. Most of the measurements are loose, and a bare face can be far more reactive than a real one.", "doubts": ["Some of these results are doubtful; see the notes after them."], "with_the_guest_on_the_face_of_the_wire": {"form": "in place of Ir, 0.3 Å beyond the outermost plane of the face of Ir", "r²SCAN": {"site_without_the_guest": {"neighbours": "9 Ir at a mean 2.71 Å"}, "guest_off_that_site_A": 0.34, "guest_to_neighbours_A": {"Ir": [2.8, 2.8, 2.8, 2.8, 2.8, 2.8, 2.89, 2.89, 2.89]}, "largest_move_of_the_host_A": 0.07, "guest_Bader_charge_e": 1.81, "guest_Hirshfeld_moment_muB": 0.0, "change_in_work_function_eV": -0.26, "segregation_energy_eV": -0.65}, "PBEsol": {"guest_Hirshfeld_moment_muB": 0.0}, "RPBE": {"guest_Hirshfeld_moment_muB": 0.0}, "change_in_work_of_separation_eV_per_guest": {"r²SCAN": -0.65, "PBEsol": -0.65, "RPBE": -0.49}}, "with_the_guest_on_the_face_of_the_other_material": {"form": "added, 2.1 Å beyond the outermost plane of the face of TaN", "r²SCAN": {"guest_to_neighbours_A": {"Ta": [2.81, 2.81, 2.81]}, "largest_move_of_the_host_A": 0.05, "guest_Bader_charge_e": 0.43, "guest_Hirshfeld_moment_muB": 1.35, "change_in_work_function_eV": -1.08}, "PBEsol": {"guest_Hirshfeld_moment_muB": 1.14}, "RPBE": {"guest_Hirshfeld_moment_muB": 1.24}}, "notes_on_the_results": {"doubts": ["In r²SCAN, on the faces, the cell without the guest is magnetic, which may be an artefact.", "The clean Ir parts more easily within itself, so this isn't where the joint would break, and its own atoms may also gain by staying on the other face."]}}, "structure": {"about": "The lowest form at the interface, relaxed in r²SCAN, in Å, from the guest outwards. The interface is normal to z.", "cell": [[10.875, 0.0, 0.0], [-5.437, 9.418, 0.0], [-5.437, 3.139, 24.319]], "atoms": "Zr 0.00 0.00 0.00; Ir -1.39 2.35 -0.10; Ir -1.34 -2.38 -0.10; Ir 2.73 0.03 -0.10; Ir 1.40 -2.36 -0.11; Ir 1.34 2.39 -0.11; Ir -2.74 -0.03 -0.11; Ir 1.39 -0.77 2.28; Ir -1.37 -0.82 2.28; Ir -0.03 1.59 2.28; Ir 0.01 -1.57 -2.32; Ir -1.37 0.78 -2.32; Ir 1.36 0.80 -2.32; Ir 2.69 1.67 2.14; Ir -2.79 1.49 2.14; Ir 0.10 -3.16 2.14; Ir -2.72 -1.59 -2.30; Ir 2.73 -1.56 -2.30; Ir -0.02 3.15 -2.30; Ta 0.00 0.00 4.45; Ir -2.70 -3.07 2.19; Ir -1.31 3.88 2.19; Ir 4.01 -0.80 2.20; Ir -4.09 2.30 -0.16; Ir 0.05 -4.69 -0.16; Ir 4.04 2.39 -0.16; Ir 4.07 -2.36 -0.06; Ir -1.35 -3.92 -2.33; Ir -2.72 3.13 -2.33; Ir 4.07 0.79 -2.33; Ir -4.08 0.76 -2.34; Ir 1.38 -3.91 -2.34; Ir 2.70 3.15 -2.34; Ir -1.37 -0.79 -4.50; Ir 0.00 1.58 -4.50; Ir 1.37 -0.79 -4.50; Ir 2.76 -3.26 2.24; Ir -4.20 -0.76 2.24; Ir 1.44 4.02 2.24; Ta -2.90 -0.77 4.47; Ta 2.12 -2.13 4.47; Ta 0.79 2.90 4.47; Ir 5.41 -0.01 -0.10; Ir -2.69 4.69 -0.10; Ir -2.71 -4.68 -0.10; Ta -0.93 -2.95 4.44; Ta -2.09 2.28 4.44; Ta 3.02 0.67 4.44; Ir -2.73 1.60 -4.56; Ir -0.02 -3.17 -4.56; Ir 2.75 1.56 -4.56; Ir -4.05 3.84 2.02; Ir -5.53 1.59 2.02; Ir 4.08 -3.92 -2.29; Ir 5.44 -1.58 -2.29; N 0.40 -1.69 5.89; N -1.67 0.50 5.89; N 1.27 1.19 5.89; Ir -4.07 -0.79 -4.53; Ir 1.36 3.92 -4.53; Ir 2.72 -3.13 -4.53; Ir 4.10 -0.80 -4.53; Ir -2.74 -3.15 -4.54; Ir -1.35 3.95 -4.54; Ir 0.00 0.00 -6.65; Ir 5.44 -3.14 2.33; Ir -5.44 3.14 -2.35; Ta -4.89 1.42 4.44; N -2.54 -2.43 5.93; N -0.83 3.41 5.93; N 3.37 -0.98 5.93; Ta -3.82 -3.68 4.48; Ta 5.10 -1.47 4.48; Ta -1.28 5.15 4.48; Ir 6.80 -2.35 -0.06; Ir 5.44 -4.72 -0.06; Ir -5.42 1.56 -4.54; Ir -2.70 0.05 -6.73; Ir 1.31 -2.37 -6.73; Ir 1.40 2.31 -6.73; Ir -4.08 3.94 -4.54; Ir -1.42 -2.37 -6.72; Ir -1.34 2.41 -6.72; Ir 2.76 -0.04 -6.72; Ta 0.00 0.00 7.31; N -3.75 2.69 5.89; N 2.50 -3.83 5.93; N -4.57 -0.25 5.93; N 2.07 4.09 5.93; Ta -4.22 4.48 4.44; Ir 5.44 -3.14 -4.55; Ta -0.85 -2.90 7.31; Ta -2.09 2.19 7.31; Ta 2.94 0.72 7.31; Ta -2.92 -0.72 7.32; Ta 2.08 -2.17 7.32; Ta 0.84 2.89 7.32; Ir -6.74 3.99 2.02; Ir 6.79 -3.92 -2.29; Ir 4.07 -2.37 -6.77; Ir -0.03 -4.72 -6.76; Ir -4.07 2.39 -6.76; Ir 4.10 2.33 -6.76; N 5.44 -3.14 5.95; Ir 2.69 -4.69 -6.76; Ir 5.47 0.01 -6.76; N 0.41 -1.69 8.75; N -1.67 0.49 8.75; N 1.26 1.20 8.75; Ta -5.01 1.46 7.31; Ir -0.11 -1.53 -8.86; Ir -1.27 0.86 -8.86; Ir 1.38 0.67 -8.86; Ta -3.77 -3.63 7.33; Ta 5.03 -1.45 7.33; Ta -1.26 5.08 7.33; Ir -6.81 3.91 -4.54; N -6.67 1.90 5.89; Ta -7.20 3.53 4.44; N -2.51 -2.41 8.75; N 3.35 -0.96 8.75; N -0.84 3.38 8.75; Ta -4.19 4.35 7.31; Ir -2.78 -1.47 -9.00; Ir 2.66 -1.67 -9.00; Ir 0.12 3.14 -9.00; N -5.89 4.82 5.89; Ir 6.79 -2.34 -6.77; N -4.59 -0.23 8.75; Ir 5.46 -4.71 -6.77; N -3.76 2.67 8.75; Ir -3.94 0.90 -9.07; Ir 1.20 -3.86 -9.07; Ir 2.75 2.97 -9.07; Ir -1.49 -3.95 -9.05; Ir -2.67 3.27 -9.05; Ir 4.16 0.69 -9.05; Ta 0.00 0.00 10.18; Ta -2.92 -0.72 10.18; Ta 2.08 -2.17 10.18; Ta 0.84 2.89 10.18; Ta -0.85 -2.90 10.18; Ta -2.09 2.19 10.18; Ta 2.94 0.72 10.18; Ir 5.43 -1.61 -9.05; Ir 4.12 -3.91 -9.05; N 5.44 -3.14 8.75; N -2.94 5.56 8.75; Ta -7.11 3.61 7.31; Ir -5.44 3.14 -9.13; N -6.68 1.93 8.75; Ta -1.78 0.39 -11.26; Ta 0.56 -1.74 -11.26; Ta 1.23 1.35 -11.26; Ta -1.26 5.08 10.17; Ta -5.01 1.46 10.19; N -5.86 4.83 8.75; Ir 8.15 -4.74 -6.76; N -1.67 0.50 11.60; N 0.40 -1.69 11.60; N 1.26 1.20 11.60; Ta 3.36 -0.85 -11.27; Ta -5.85 -1.45 10.17; Ta -4.19 4.36 10.19; Ir 6.76 -3.89 -9.05; N -2.54 -2.43 11.56; N 3.37 -0.98 11.56; N -0.83 3.41 11.56; Ta 2.56 -3.92 -11.27; Ta -0.33 -4.61 -11.29; Ta -3.83 2.60 -11.29; Ta 4.16 2.02 -11.29; N -4.57 -0.25 11.57; N -3.75 2.70 11.61; Ta 6.20 -0.25 -11.27; Ta 5.44 -3.14 -11.28; Ta -7.11 3.61 10.19; N -8.78 4.09 8.75; N 5.44 -3.14 11.55; N -2.93 5.59 11.57; N -6.66 1.90 11.61; Ta 4.50 -6.08 -11.27; N -5.89 4.82 11.61; Ta 8.45 -2.49 -11.27; Ta 7.55 -5.24 -11.27; Ta -9.20 5.79 10.17; N -8.81 4.09 11.57"}, "run_times": ["relaxations with the learned potential PET-MAD, which propose the guest's sites, 3 runs (108 to 187 atoms): 215 to 333 s each on 16 vCPUs (AMD EPYC, Intel Xeon).", "r²SCAN relaxation, 4 runs (108 to 109 atoms): 135 to 874 s each on 8 vCPUs (AMD EPYC, AMD EPYC 9755, Intel Xeon).", "r²SCAN single point, with a search for lower electronic states, in the DFT code, 2 runs (108 atoms): 302 to 362 s each on 16 vCPUs (AMD EPYC, Intel Xeon).", "PBEsol stresses of the perfect crystal, for its lattice, in the DFT code (1 atoms): 5 s on 16 vCPUs (AMD EPYC).", "PBEsol single point, with a search for lower electronic states, in the DFT code (108 atoms): 125 s on 16 vCPUs (AMD EPYC).", "PBEsol single point, with a search for lower electronic states, in the DFT code, 3 runs (108 to 187 atoms): 21 to 55 s each on one H200.", "RPBE stresses of the perfect crystal, for its lattice, in the DFT code (1 atoms): 5 s on 16 vCPUs (AMD EPYC).", "RPBE single point, with a search for lower electronic states, in the DFT code (108 atoms): 185 s on 16 vCPUs (Intel Xeon 6975P-C).", "RPBE single point, with a search for lower electronic states, in the DFT code, 3 runs (108 to 187 atoms): 22 to 76 s each on one H200.", "r²SCAN relaxation, 9 runs (187 atoms): 341 to 649 s each on 16 vCPUs (AMD EPYC, AMD EPYC 9755, Intel Xeon).", "r²SCAN single point, with a search for lower electronic states, in the DFT code (187 atoms): 1,683 s on 32 vCPUs (AMD EPYC).", "r²SCAN single point, with a search for lower electronic states, in the DFT code, 10 runs (187 to 188 atoms): 110 to 591 s each on one H100.", "PBEsol single point, with a search for lower electronic states, in the DFT code, 4 runs (187 to 188 atoms): 51 to 61 s each on one H100.", "RPBE single point, with a search for lower electronic states, in the DFT code, 4 runs (187 to 188 atoms): 50 to 85 s each on one H100.", "r²SCAN relaxation (187 atoms): 54 s on one H200.", "r²SCAN relaxation, 4 runs (187 to 188 atoms): 58 to 100 s each on one H100.", "r²SCAN single point, with a search for lower electronic states, in the DFT code (187 atoms): 296 s on one H200."]}